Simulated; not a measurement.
{"material": "Hf(0001) on LiGaO₂(010) (β-NaFeO₂ structure)", "family": "metal films on ceramics with which they would react", "design": {"metal": "Hf(0001)", "substrate": "LiGaO2(010)"}, "interface": "Hf(0001) on LiGaO₂(010) (β-NaFeO₂ structure)", "metal_structure": "hcp", "model": "A clean film on a clean face, at 0 K. It is strained to a common cell with at least six of its atoms to a layer, and never to a smaller one or a multiple of that, even where the two lattices match, so it usually meets the face at many different sites. The work of adhesion is the work to part them, or twice the metal's surface energy if that is less. The contact angle follows from it by the Young–Dupré equation.", "method": "r²SCAN+rVV10 with PAW at 450 eV, in the DFT code. The learned potential PET-MAD searched for the face's reconstruction and the film's placing, and DFT relaxed the lowest that it found, with the ceramic's lower half held and the film's outer layers rigid. There is no dipole correction. Each material's crystal and surface energy, and an insulator's band edges, were calculated once beforehand, and aren't among this design's timed runs.", "check_against_measurements": {"summary": "This method failed its check. On 45 pairs that would react, changes in the work of adhesion were 1.3 J/m² from those of liquid drops, mostly read at second hand, where 0.45 was allowed and predicting none gives 0.94. Under half of the large changes had the right sign. The drops' works were divided by 0.78, for temperature. A real drop lies on the products of its reaction, while this film lies on the unreacted crystal. The angle was not scored, and the height and any barrier are unchecked.", "properties": {}}, "work_of_adhesion_J_per_m2": 2.59, "work_to_part_J_per_m2": 2.59, "work_to_part_before_sides_relax_J_per_m2": 4.27, "work_to_part_by_PET_MAD_J_per_m2": 2.29, "given_back_as_sides_relax_J_per_m2": {"film": 0.42, "ceramic": 1.27}, "contact_angle_degrees": 79, "metal_surface_energy_J_per_m2": 2.17, "ceramic_surface_energy_mean_of_both_faces_J_per_m2": 1.57, "first_layer_above_highest_ceramic_atom_angstrom": 2.12, "first_layer_to_nearest_ceramic_atom": {"Hf–O": {"least_angstrom": 1.97, "mean_angstrom": 2.64, "film_atoms": 6, "film_atoms_near_the_least": 3, "near_means_within_angstrom": 0.35}, "Hf–Ga": {"least_angstrom": 2.72, "mean_angstrom": 2.95, "film_atoms": 6, "film_atoms_near_the_least": 5, "near_means_within_angstrom": 0.35}, "Hf–Li": {"least_angstrom": 2.96, "mean_angstrom": 3.47, "film_atoms": 6, "film_atoms_near_the_least": 3, "near_means_within_angstrom": 0.35}}, "in_the_top_angstrom_of_a_cell_of_the_bare_face": "2 O, 1 Li and 1 Ga", "area_angstrom2": 53.6, "film_principal_strains": [0.0434, -0.0263], "angle_as_laid_between_film_shortest_in_plane_bond_and_face_shortest_repeat_degrees": 0.0, "k_mesh": [5, 3, 1], "electron_barrier_with_HSE06_edges_eV": 1.22, "ceramic_HSE06_gap_on_its_mesh_eV": 5.12, "barrier_range_over_the_middle_atoms_eV": 0.27, "barrier_definition": "The bulk's HSE06 conduction edge, lined up on the electrostatic potential at the slab's middle atoms, less the slab's r²SCAN+rVV10 Fermi level. The range is the span of those atoms' line-ups. That span is between single sites of a thin, relaxed slab, and isn't the mean's error. In 173 test designs the innermost atoms alone moved the mean by at most about 0.25 eV.", "bulk_HSE06_and_r2SCAN_edges_seconds_on_16_CPUs": 58, "crystals": ["LiGaO₂ is indexed in Pna21, with a = 5.373 Å, b = 6.331 Å, c = 4.986 Å, as DFT relaxed it. It started from the Crystallography Open Database's entry 1526802, which PET-MAD relaxed first."], "structure_relaxed_by_PET_MAD": {"cell_angstrom": [[0.0, 5.373, 0.0], [-9.973, 0.0, 0.0], [0.0, 0.0, 32.142]], "elements": ["O", "O", "Ga", "Ga", "Li", "Li", "O", "O", "O", "O", "Li", "Li", "Ga", "Ga", "O", "O", "O", "O", "Ga", "Ga", "Li", "Li", "O", "O", "O", "O", "Li", "Li", "Ga", "Ga", "O", "O", "O", "O", "Ga", "Ga", "Li", "Li", "O", "O", "O", "O", "Li", "Li", "Ga", "Ga", "O", "O", "O", "O", "Ga", "Ga", "Li", "Li", "O", "O", "O", "O", "Li", "Li", "Ga", "Ga", "O", "O", "Hf", "Hf", "Hf", "Hf", "Hf", "Hf", "Hf", "Hf", "Hf", "Hf", "Hf", "Hf", "Hf", "Hf", "Hf", "Hf", "Hf", "Hf", "Hf", "Hf", "Hf", "Hf", "Hf", "Hf"], "positions_angstrom": [[-4.338, 4.988, 5.5], [-9.324, 4.988, 5.5], [-5.042, 3.453, 5.855], [-0.056, 3.453, 5.855], [-2.515, 4.929, 5.558], [-7.501, 4.929, 5.558], [-1.803, 3.11, 5.654], [-6.789, 3.11, 5.654], [-4.309, 2.325, 7.083], [-9.296, 2.325, 7.083], [-4.926, 0.525, 7.061], [-9.912, 0.525, 7.061], [-2.461, 2.236, 7.132], [-7.447, 2.236, 7.132], [-1.905, 0.49, 7.204], [-6.891, 0.49, 7.204], [-1.908, 3.174, 8.642], [-6.894, 3.174, 8.642], [-2.466, 4.931, 8.702], [-7.452, 4.931, 8.702], [-4.935, 3.132, 8.771], [-9.921, 3.132, 8.771], [-4.318, 5.002, 8.779], [-9.304, 5.002, 8.779], [-1.822, 0.38, 10.229], [-6.808, 0.38, 10.229], [-2.443, 2.248, 10.294], [-7.429, 2.248, 10.294], [-4.957, 0.447, 10.305], [-9.943, 0.447, 10.305], [-4.407, 2.203, 10.372], [-9.393, 2.203, 10.372], [-4.409, 4.903, 11.834], [-9.417, 4.901, 11.838], [-4.962, 3.144, 11.868], [-9.932, 3.132, 11.873], [-2.435, 4.918, 11.869], [-7.442, 4.96, 11.896], [-1.817, 3.048, 11.928], [-6.811, 3.093, 11.979], [-4.346, 2.322, 13.418], [-9.287, 2.31, 13.408], [-4.961, 0.448, 13.492], [-9.917, 0.444, 13.504], [-2.505, 2.211, 13.404], [-7.436, 2.277, 13.497], [-1.941, 0.47, 13.628], [-6.899, 0.513, 13.602], [-1.891, 3.164, 14.859], [-6.929, 3.189, 15.061], [-2.561, 4.839, 15.041], [-7.385, 4.978, 15.13], [-4.922, 3.084, 15.191], [-9.965, 3.139, 14.988], [-4.384, 4.997, 15.221], [-9.258, 4.974, 15.168], [-1.832, 0.023, 16.693], [-6.796, 0.563, 16.635], [-1.986, 2.028, 16.312], [-7.806, 2.234, 16.448], [-4.868, 0.431, 16.848], [0.132, 0.101, 16.834], [-3.947, 2.165, 16.712], [-9.893, 2.1, 16.702], [-1.967, 5.01, 18.748], [0.008, 7.72, 18.681], [-5.146, 4.825, 19.425], [-3.726, 7.641, 18.677], [-8.372, 4.858, 19.176], [-6.82, 7.511, 19.308], [-3.354, 5.684, 21.597], [-1.859, 8.397, 21.374], [-6.894, 5.629, 21.682], [-5.098, 8.237, 21.637], [-0.212, 5.671, 21.51], [-8.54, 8.338, 21.579], [-1.825, 4.842, 24.128], [-0.163, 7.528, 24.128], [-5.149, 4.842, 24.128], [-3.487, 7.528, 24.128], [-8.474, 4.842, 24.128], [-6.811, 7.528, 24.128], [-3.487, 5.737, 26.642], [-1.825, 8.424, 26.642], [-6.811, 5.737, 26.642], [-5.149, 8.424, 26.642], [-0.163, 5.737, 26.642], [-8.474, 8.424, 26.642]]}, "structure_relaxed_by_DFT": {"cell_angstrom": [[0.0, 5.373, 0.0], [-9.973, 0.0, 0.0], [0.0, 0.0, 32.142]], "elements": ["O", "O", "Ga", "Ga", "Li", "Li", "O", "O", "O", "O", "Li", "Li", "Ga", "Ga", "O", "O", "O", "O", "Ga", "Ga", "Li", "Li", "O", "O", "O", "O", "Li", "Li", "Ga", "Ga", "O", "O", "O", "O", "Ga", "Ga", "Li", "Li", "O", "O", "O", "O", "Li", "Li", "Ga", "Ga", "O", "O", "O", "O", "Ga", "Ga", "Li", "Li", "O", "O", "O", "O", "Li", "Li", "Ga", "Ga", "O", "O", "Hf", "Hf", "Hf", "Hf", "Hf", "Hf", "Hf", "Hf", "Hf", "Hf", "Hf", "Hf", "Hf", "Hf", "Hf", "Hf", "Hf", "Hf", "Hf", "Hf", "Hf", "Hf", "Hf", "Hf"], "positions_angstrom": [[-4.338, 4.988, 5.5], [-9.324, 4.988, 5.5], [-5.042, 3.453, 5.855], [-0.056, 3.453, 5.855], [-2.515, 4.929, 5.558], [-7.501, 4.929, 5.558], [-1.803, 3.11, 5.654], [-6.789, 3.11, 5.654], [-4.309, 2.325, 7.083], [-9.296, 2.325, 7.083], [-4.926, 0.525, 7.061], [-9.912, 0.525, 7.061], [-2.461, 2.236, 7.132], [-7.447, 2.236, 7.132], [-1.905, 0.49, 7.204], [-6.891, 0.49, 7.204], [-1.908, 3.174, 8.642], [-6.894, 3.174, 8.642], [-2.466, 4.931, 8.702], [-7.452, 4.931, 8.702], [-4.935, 3.132, 8.771], [-9.921, 3.132, 8.771], [-4.318, 5.002, 8.779], [-9.304, 5.002, 8.779], [-1.822, 0.38, 10.229], [-6.808, 0.38, 10.229], [-2.443, 2.248, 10.294], [-7.429, 2.248, 10.294], [-4.957, 0.447, 10.305], [-9.943, 0.447, 10.305], [-4.407, 2.203, 10.372], [-9.393, 2.203, 10.372], [-4.397, 4.895, 11.816], [-9.42, 4.89, 11.822], [-4.964, 3.142, 11.874], [-9.943, 3.125, 11.88], [-2.431, 4.911, 11.89], [-7.447, 4.947, 11.887], [-1.825, 3.031, 11.921], [-6.812, 3.086, 11.942], [-4.345, 2.309, 13.404], [-9.286, 2.29, 13.388], [-4.952, 0.43, 13.503], [-9.926, 0.428, 13.517], [-2.505, 2.194, 13.411], [-7.431, 2.257, 13.465], [-1.945, 0.454, 13.624], [-6.897, 0.496, 13.528], [-1.871, 3.15, 14.845], [-6.915, 3.19, 14.991], [-2.551, 4.824, 15.059], [-7.391, 4.973, 15.074], [-4.921, 3.064, 15.21], [-9.945, 3.117, 14.993], [-4.371, 4.977, 15.203], [-9.261, 4.953, 15.134], [-1.792, 0.007, 16.696], [-6.799, 0.601, 16.523], [-1.97, 2.014, 16.305], [-7.751, 2.266, 16.421], [-4.902, 0.391, 16.843], [0.206, 0.049, 16.848], [-3.933, 2.131, 16.709], [-9.858, 2.073, 16.71], [-1.971, 5.016, 18.721], [0.027, 7.743, 18.668], [-5.142, 4.817, 19.384], [-3.743, 7.618, 18.664], [-8.304, 4.89, 19.133], [-6.774, 7.502, 19.266], [-3.34, 5.705, 21.485], [-1.836, 8.407, 21.279], [-6.85, 5.632, 21.602], [-5.054, 8.242, 21.554], [-0.19, 5.698, 21.352], [-8.54, 8.345, 21.47], [-1.806, 4.898, 24.023], [-0.144, 7.584, 24.023], [-5.131, 4.898, 24.023], [-3.468, 7.584, 24.023], [-8.455, 4.898, 24.023], [-6.793, 7.584, 24.023], [-3.468, 5.793, 26.537], [-1.806, 8.48, 26.537], [-6.793, 5.793, 26.537], [-5.131, 8.48, 26.537], [-0.144, 5.793, 26.537], [-8.455, 8.48, 26.537]]}, "notes_on_the_results": {"warnings": ["By PET-MAD's energies of known phases, these two would react, by 0.73 eV an atom. This is their contact before any new phase has grown."]}, "run_times": ["search of a film's placings with PET-MAD (88 atoms): 117 s on 16 vCPUs (AMD EPYC).", "r²SCAN+rVV10 relaxation of a slab, 5 runs (24 to 88 atoms): 59 to 452 s each on 16 vCPUs (AMD EPYC, Intel Xeon).", "r²SCAN+rVV10 levels of a slab (88 atoms): 109 s on 16 vCPUs (AMD EPYC)."]}